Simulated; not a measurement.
{"formula": "La2MgVO6", "space_group": "P2_1/c", "property": "electric field gradients and quadrupole couplings", "method": {"name": "r²SCAN+U (U = 1 eV on V)", "program": "dft", "known_error": "In our tests on 74 crystals, none a known magnet or with a U, 83 quadrupole couplings lay typically 10% from the measured ones, but small ones can be far off, and in four salts with nearly degenerate d orbitals Fe's Mössbauer splittings were mostly 1.6 to 3 times too large."}, "notes": ["The gradients are for atoms at rest. Vzz is the tensor's principal value of largest size. A coupling is the size of eQVzz/h, for the isotope's tabulated quadrupole moment Q (Stone, IAEA, INDC(NDS)-0833, 2021). A site's number counts its element's sites in the structure's order.", "The gradients are those of the magnetic state, whose order, uneven filling of the orbitals or slight distortion can give a site a gradient or an asymmetry that the structure's symmetry forbids. Where it makes a site's atoms differ, the largest is given. An NQR line leaves out the hyperfine field of that order, which would split it.", "The remaining notes are on the crystal's structure and ground state.", "r²SCAN+U can choose the wrong magnetic order, or give one to a crystal that really has none.", "A U can give moments to a compound with one d electron that really has none, as it does the metal SrVO₃, and VO₂, whose ions really pair."], "caution": "The crystal's structure or ground state is in some doubt; see the notes after the results.", "structure": {"cell": {"a": 5.573, "b": 5.597, "c": 9.496, "beta": 125.87}, "sites": [["La", "4e", 0.2402, 0.0293, 0.7498], ["Mg", "2a", 0, 0, 0], ["V", "2d", 0.5, 0, 0.5], ["O", "4e", 0.1859, 0.214, 0.4606], ["O", "4e", 0.2448, 0.7242, 0.4586], ["O", "4e", 0.3351, 0.0117, 0.2626]], "relaxed_in": "r²SCAN+U (U = 1 eV on V)", "starting_structure": "a calculated one from the Alexandria database"}, "values": {"sites": {"La": {"Vzz_1e21_V_per_m2": -9.51, "asymmetry": 0.72, "isotope": "139La", "quadrupole_coupling_size_MHz": 47.4, "highest_NQR_line_MHz": 9.59}, "Mg": {"Vzz_1e21_V_per_m2": 0.32, "asymmetry": 0.58, "isotope": "25Mg", "quadrupole_coupling_size_MHz": 1.55, "highest_NQR_line_MHz": 0.44}, "V": {"Vzz_1e21_V_per_m2": 5.71, "asymmetry": 0.13, "Vzz_axis": "towards a neighbouring O", "isotope": "51V", "quadrupole_coupling_size_MHz": 7.18, "highest_NQR_line_MHz": 1.54}, "O1": {"Vzz_1e21_V_per_m2": -2.35, "asymmetry": 0.51, "isotope": "17O", "quadrupole_coupling_size_MHz": 1.45, "highest_NQR_line_MHz": 0.417}, "O2": {"Vzz_1e21_V_per_m2": 1.97, "asymmetry": 0.78, "isotope": "17O", "quadrupole_coupling_size_MHz": 1.22, "highest_NQR_line_MHz": 0.334}, "O3": {"Vzz_1e21_V_per_m2": -0.87, "asymmetry": 0.18, "isotope": "17O", "quadrupole_coupling_size_MHz": 0.54, "highest_NQR_line_MHz": 0.161}}}, "ground_state": {"method": "r²SCAN+U", "program": "dft", "energy_above_hull_meV_per_atom": 0, "magnetic_order": "antiferromagnetic"}, "notes_on_the_results": {"notes": ["Among the atoms of V, Vzz lies along 2 different directions.", "By Löwdin's projections, V's d orbitals hold 3.16 electrons, and dxy + dx²−y² − (dxz + dyz)/2 − dz² is +0.62, with z along the axis of Vzz. These counts move charge from anions to cations, so they compare only between sites with like neighbours, and to about 0.03 electron. A positive imbalance makes Vzz more positive, but uneven p orbitals, which aren't counted, often outweigh it.", "The remaining notes are on the crystal's structure and ground state.", "The electrons with a U may settle in several states, and this is the lowest that a search found in this cell."]}, "run_times": {"this_property": ["r²SCAN+U single point with electric field gradients (40 atoms, 96 k-points, spin-polarised): 79 s on 16 vCPUs (AMD EPYC).", "r²SCAN+U single point (40 atoms, 96 k-points, spin-polarised): 1.9 min on 16 vCPUs (AMD EPYC).", "Together these used 51 vCPU-minutes."]}}